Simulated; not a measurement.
{"material": "amorphous Ta₅₀La₂₅Nb₂₅ oxide", "nominal_atomic_percent": {"La": 7.69, "Nb": 7.69, "O": 69.23, "Ta": 15.38}, "how_its_cells_were_made": "The learned potential PET-MAD-S 1.6 cooled 6 melts of about 104 atoms (starting temperature 3900 to 4400 K) at 86 to 97 K/ps, with its pressure corrected to DFT's, to 45% of their starting temperature, and then to 300 K in a few ps. VASP, in r²SCAN+rVV10 without spin, then relaxed each glass's atoms and volume at 0 K. Springs kept the hot anions from pairing. So fast a quench leaves more disorder than a real glass has, and the composition may really crystallise or unmix.", "cell": "Number 1 of 6. One cell's values scatter about the glass's.", "atoms_in_the_cell": {"La": 8, "Nb": 8, "O": 72, "Ta": 16}, "structure": {"method": "A learned potential's quench, last relaxed in r²SCAN+rVV10 by our DFT code.", "cubic_cell_side_angstrom": 11.4, "positions_angstrom": {"La": [[6.13, 3.21, 0.48], [9.44, 1.02, 0.81], [1.72, 2.38, 0.55], [7.25, 10.61, 6.71], [10.23, 4.49, 5.86], [3.98, 5.25, 6.68], [8.0, 9.54, 2.86], [0.93, 7.83, 1.78]], "Nb": [[10.94, 4.86, 0.13], [0.65, 3.42, 8.62], [4.37, 7.18, 3.28], [5.17, 8.23, 9.43], [7.15, 6.67, 6.08], [2.04, 4.57, 3.21], [10.61, 1.17, 5.99], [9.98, 7.98, 5.16]], "O": [[4.5, 10.78, 2.39], [7.73, 10.47, 0.73], [6.38, 10.48, 4.37], [5.92, 2.65, 3.11], [6.71, 8.3, 6.64], [8.45, 0.69, 3.13], [5.93, 1.04, 10.97], [4.58, 7.2, 10.9], [6.88, 1.36, 7.94], [5.83, 8.08, 2.26], [3.68, 4.44, 4.4], [8.4, 0.23, 9.86], [7.94, 2.81, 10.3], [8.55, 4.43, 3.75], [7.08, 1.98, 5.31], [7.95, 7.18, 4.31], [3.69, 9.43, 8.95], [3.33, 8.23, 1.68], [10.49, 6.17, 4.37], [9.01, 9.56, 5.2], [6.37, 9.84, 8.94], [9.4, 0.53, 7.21], [4.97, 5.69, 1.88], [3.88, 8.82, 4.23], [1.63, 11.09, 8.41], [0.3, 2.43, 6.78], [2.5, 6.48, 3.21], [4.81, 7.07, 8.13], [1.34, 4.71, 1.46], [2.34, 6.67, 5.89], [2.43, 9.79, 6.26], [2.79, 0.15, 11.36], [0.11, 0.53, 11.13], [10.47, 2.42, 9.11], [7.85, 6.65, 1.56], [10.49, 5.91, 1.68], [11.23, 9.55, 9.74], [4.7, 2.77, 5.96], [6.98, 7.8, 10.5], [9.03, 6.61, 6.4], [4.79, 10.76, 6.36], [1.57, 7.79, 8.26], [7.31, 6.01, 8.18], [10.95, 8.11, 6.95], [4.09, 0.91, 8.45], [8.08, 2.79, 1.72], [11.38, 4.96, 7.88], [1.82, 9.3, 11.37], [0.24, 6.9, 10.8], [9.43, 5.14, 10.47], [6.71, 5.33, 11.04], [9.69, 2.28, 4.82], [9.83, 8.05, 3.01], [10.38, 10.42, 2.13], [2.59, 3.82, 8.0], [3.91, 3.1, 10.87], [0.77, 4.1, 4.35], [2.99, 2.88, 2.64], [6.45, 4.8, 6.16], [0.44, 8.5, 4.65], [0.94, 4.27, 10.32], [8.38, 3.33, 7.43], [1.86, 10.23, 2.45], [3.64, 0.87, 4.4], [0.4, 1.39, 2.4], [9.41, 7.47, 9.16], [5.32, 6.66, 4.78], [5.06, 9.78, 11.23], [0.18, 11.31, 5.0], [5.26, 3.53, 8.35], [1.86, 1.98, 9.53], [10.65, 3.15, 0.63]], "Ta": [[11.3, 7.8, 9.2], [4.32, 2.62, 4.09], [6.73, 10.86, 10.62], [3.53, 9.99, 0.98], [9.06, 6.14, 2.95], [4.55, 10.55, 4.36], [1.44, 8.18, 6.33], [3.68, 2.63, 9.09], [8.61, 1.94, 8.88], [7.96, 2.42, 3.58], [0.38, 11.12, 3.08], [6.51, 2.95, 6.87], [8.04, 6.31, 9.78], [6.01, 6.79, 0.77], [1.27, 10.82, 10.29], [3.37, 10.7, 7.7]]}}, "density": {"method": "The volume that VASP's r²SCAN+rVV10 gave after the learned potential's quench.", "known_error": "It was 4% from the measured density (root mean square) in 45 oxide glasses and dense films.", "g_per_cm3": 6.61}, "thermal_conductivity": {"method": "Calculated by the harmonic theory of Allen and Feldman, in r²SCAN+rVV10 without spin, by our plane-wave PAW DFT code. That relaxed the cell's atoms again at its volume, to 0.003 eV/Å, and found its force constants by perturbation theory, at 500 eV and Γ. They were interpolated to 4×4×4 wavevectors, with the long-ranged forces of the Born charges. A mode's diffusivity sums its couplings to the others by the heat flux, and we gave that sum's delta function a Gaussian's standard deviation of 0.99 meV, which is four spacings of the lower half of the modes. The modes have Bose–Einstein statistics, and the structure is frozen at every temperature. Anharmonicity, the long free paths of sound waves, any electrons' heat and a film's interfaces are left out.", "known_error": "It usually reads low, and it failed its check on films. For about 55 bulk oxide glasses at room temperature, it gave a median 0.8 of the measured value, and 0.65 to 1.1 for eight in ten. About a quarter of those were measured as diffusivities, which we multiplied by our own heat capacities. For 19 oxide and nitride films the median was 0.8 too, but that range was 0.5 to 1.6, and it predicted the changes between one laboratory's films no better than assuming none. In–Zn and In–Ga–Zn oxides read 0.45 to 0.75, and no oxide of Hf or Zr could be checked. Other temperatures are nearly unchecked, and the cold values can be much lower still, as Si₃N₄'s was at 100 K.", "at_300_k_w_per_m_k": 0.664, "along_x_y_and_z_at_300_k_w_per_m_k": [0.658, 0.619, 0.714], "by_temperature_w_per_m_k": {"100 K": 0.358, "150 K": 0.474, "200 K": 0.557, "250 K": 0.618, "300 K": 0.664, "400 K": 0.722, "500 K": 0.756, "600 K": 0.777}}, "dielectric_response": {"method": "Perturbation theory in r²SCAN+rVV10 by our DFT code, on a shifted 2×2×2 mesh, with the ions' part from the harmonic modes at Γ. One soft mode can dominate that part in a cell.", "known_error": "These weren't themselves checked against measurements. In 356 oxide cells both constants were a median 2% above those of a method in VASP, whose static constant erred by about 25% against measured oxides. That one was 1.6 to 1.8 times too high for five of nine films with much La or Zr, and only 0.4 to 0.6 of the four highest measured constants, those of Nb₂O₅, SrTa₂O₆, LaLuO₃ and a bismuth borate.", "electronic_dielectric_constant": 4.27, "static_dielectric_constant": 19.7, "mean_born_charges_e": {"La": 4.5, "Nb": 5.8, "O": -2.42, "Ta": 5.74}}, "run_times": ["r²SCAN+rVV10 relaxation, perturbation theory with a field and Allen–Feldman sums in our DFT code (104 atoms): 743 s on 16 vCPUs (AMD EPYC)."]}